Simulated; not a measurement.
{"formula": "BaCu3InS4", "space_group": "Ama2", "property": "orbital make-up of the electronic states", "method": {"name": "r²SCAN, with Löwdin's projections of the states", "program": "our DFT code", "known_error": "In our tests on 61 crystals, our DFT code and VASP agreed within 0.05 eV on a centre and 1 point on a share nine times in ten, but another choice of orbitals often changes a share by 10 to 60% of itself, and typically moves a centre by 0.1 eV, or by 0.3 for an early metal's d and 0.7 for a metal's p."}, "notes": ["Our DFT code projects the states on free atoms' orbitals, made orthogonal by Löwdin's method, and our own script averages over energy, so counts and shares are approximate.", "A shell's centre is the mean energy of the middle 80% of its filled states, over all its element's atoms, and its marks are the means around their 10% and 90% points. Its count includes its share of the bonds, so a formally empty shell has one too.", "Energies are from the valence-band top, and states are counted down to −12 eV, or −17 for Ba 5p, In 5s, In 5p and S 3p. A shell may have gaps between its marks, so its centre is a mean and needn't be a level. Weight in a distant band can pull a mark far out, and the centre too.", "The shares of the highest filled and the lowest empty state are means over any states that are degenerate with them. Those within 0.3 eV can differ, since a flatter band nearby can outweigh that state.", "The empty d shell of Ba is projected on for the shares, and not for the counts.", "The d shell of Ba is wide enough to take in part of the neighbours' states, so its weight in the filled states can be too high.", "These states are calculated without spin–orbit coupling, which would split Ba 5p and In 5p.", "The remaining notes are on the crystal's structure and ground state.", "r²SCAN puts Cu's and Ag's filled d levels too high, so such a compound's gap is typically 0.6 to 1.1 eV too narrow, and can close."], "caution": "Some of these results are doubtful; see the notes after them.", "values": {"filled_shells": {"Ba 5p": {"electrons_per_atom": 6.0, "centre_eV": -13.02, "lower_mark_eV": -14.0, "upper_mark_eV": -12.2}, "Cu 3d": {"electrons_per_atom": 9.8, "centre_eV": -1.97, "lower_mark_eV": -3.8, "upper_mark_eV": -0.9}, "In 5s": {"electrons_per_atom": 1.0, "centre_eV": -7.29, "lower_mark_eV": -14.1, "upper_mark_eV": -3.2}, "In 5p": {"electrons_per_atom": 1.6, "centre_eV": null, "lower_mark_eV": null, "upper_mark_eV": -2.0}, "S 3p": {"electrons_per_atom": 5.0, "centre_eV": -3.7, "lower_mark_eV": -5.9, "upper_mark_eV": -0.9}}, "shares_within_0.3_eV_of_the_valence_band_top_percent": {"Cu 3d": 54, "S 3p": 41, "Ba 5d": 1, "the rest": 4}, "shares_within_0.3_eV_of_the_conduction_band_bottom_percent": {"S 3p": 23, "In 5s": 20, "Cu 3d": 5, "In 5p": 1, "Ba 5d": 1, "the rest": 52}, "shares_of_the_highest_filled_state_percent": {"Cu 3d": 57, "S 3p": 40, "In 5p": 1, "Ba 5d": 1, "the rest": 3}, "shares_of_the_lowest_empty_state_percent": {"In 5s": 19, "S 3p": 16, "Cu 3d": 5, "the rest": 60}}, "structure": {"cell": {"a": 10.557, "b": 10.766, "c": 6.683}, "sites": [["Ba", "4a", 0, 0, 0], ["Cu", "4b", 0.25, 0.1125, 0.2974], ["Cu", "8c", 0.1233, 0.2136, 0.5877], ["In", "4b", 0.25, 0.3653, 0.0888], ["S", "4b", 0.25, 0.0753, 0.7506], ["S", "4b", 0.25, 0.4056, 0.7295], ["S", "8c", 0.0737, 0.248, 0.2544]], "relaxed_in": "r²SCAN", "starting_structure": "a calculated one from the Open Quantum Materials Database"}, "ground_state": {"method": "r²SCAN", "program": "our DFT code", "energy_above_hull_meV_per_atom": 12, "magnetic_order": "none"}, "notes_on_the_results": {"notes": ["Part of In 5p lies far down, among the s bands, which pull its lower mark down to −13.9 eV, and can pull its centre too, which comes out at −6.83 eV, so neither is given as a value.", "The highest energy at which Ba 5p holds most of the states is −12.20 eV, and the next band begins 5.25 eV above that.", "The rest of the states lies in shells that aren't named, such as most elements' outer s, or in no orbital, as between the atoms. At the conduction-band bottom it is so large that the named shells are a poor description. Most metals' empty p shells aren't projected on, so their neighbours' counts and shares take in part of that weight."]}, "run_times": {"this_property": ["Our DFT code, r²SCAN single point with density of states, 2 runs (18 atoms, 75 k-points, 600-point k-mesh for the density of states): 87 s to 2.1 min each on 16 vCPUs.", "Of these, the runs added for the analysis of the shells used 23 vCPU-minutes.", "Of these, the runs added for the analysis of the band edges used 34 vCPU-minutes."]}}